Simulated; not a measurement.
{"formula": "Rb2LiNbS4", "space_group": "P-1", "property": "surface energy and band edges", "of": {"face": "(0 1 0)", "termination": "Li, with RbS at 0.95 Å beneath it as cut"}, "method": {"name": "r²SCAN+rVV10 on a slab", "program": "dft"}, "notes": ["The cut breaks 12.1 Rb–S (3.28 to 3.54 Å) and 4.8 Li–S (2.45 to 2.48 Å) bonds per nm², for the two new faces together.", "The slab is bare and stoichiometric. A learned potential (PET-OMat) chose its cut and starting positions, from which r²SCAN+rVV10 relaxed it, with its middle held.", "The remaining notes are on the crystal's structure and ground state.", "The gap in r²SCAN+rVV10 is typically 20 to 30% too narrow, by our tests."], "caution": "Some of these results are doubtful; see the notes after them.", "structure": {"cell": {"a": 7.022, "b": 11.386, "c": 11.812, "alpha": 71.78, "beta": 87.56, "gamma": 83.17}, "sites": [["Rb", "2i", 0.1748, 0.0967, 0.2535], ["Rb", "2i", 0.2357, 0.6284, 0.7212], ["Rb", "2i", 0.2516, 0.651, 0.3473], ["Rb", "2i", 0.2515, 0.1559, 0.8563], ["Li", "2i", 0.2784, 0.4779, 0.0702], ["Li", "2i", 0.3285, 0.9896, 0.5863], ["Nb", "2i", 0.2761, 0.2745, 0.4864], ["Nb", "2i", 0.2856, 0.7702, 0.9871], ["S", "2i", 0.0308, 0.6628, 0.992], ["S", "2i", 0.0453, 0.1438, 0.5354], ["S", "2i", 0.2313, 0.8984, 0.1008], ["S", "2i", 0.2471, 0.4045, 0.5986], ["S", "2i", 0.2592, 0.379, 0.288], ["S", "2i", 0.3402, 0.8828, 0.7948], ["S", "2i", 0.4409, 0.8527, 0.4672], ["S", "2i", 0.4644, 0.3765, 0.9335]], "relaxed_in": "r²SCAN+rVV10", "starting_structure": "a measured one from the Crystallography Open Database", "slab": {"atoms": 64, "thickness_A": 21.5, "surface_cell": {"a": 7.02, "b": 11.81, "gamma": 92.4}}}, "values": {"surface_energy_J_per_m2": null, "ionisation_energy_eV": null, "electron_affinity_eV": null}, "ground_state": {"method": "r²SCAN+rVV10", "program": "dft", "energy_above_hull_meV_per_atom": 0, "magnetic_order": "none"}, "notes_on_the_results": {"notes": ["More than 3.5 Å below the face, neighbouring atoms move 0.6 Å against each other as the slab relaxes, so it may no longer be a piece of this crystal. So its figures are unreliable, and none is given as a value."], "on_the_method": {"known_error": "None applies, since it gives no value."}}, "run_times": {"this_property": ["The learned potential PET-OMat, first guess at the structure, which DFT may not use (32 atoms): 18 s on 4 vCPUs (AMD EPYC).", "The learned potential PET-OMat, screening and relaxations of candidate slabs, 3 runs (at most 128 atoms): from 81 s (1 face) to 18 min (19 faces) on 16 vCPUs, summing to 21 min.", "r²SCAN+rVV10 relaxation in a fixed cell, 7 runs (cell with vacuum): from 20 s (32 atoms, 6 k-points, 5 steps) to 1.8 min (64 atoms, 6 k-points, 7 steps) on 16 vCPUs (Intel Xeon), summing to 6.4 min.", "r²SCAN+rVV10 single point, 16 runs: from 12 s (32 atoms, 6 k-points, cell with vacuum) to 8.8 min (128 atoms, 20 k-points, cell with vacuum) on 16 vCPUs (Intel Xeon), summing to 19 min.", "r²SCAN+rVV10 single point with band energies, 5 runs: from 12 s (32 atoms, 12 k-points, bands at 1 k-point) to 1.9 min (64 atoms, 6 k-points, bands at 17 k-points, cell with vacuum) on 16 vCPUs (Intel Xeon), summing to 5.3 min.", "HSE06 single point (32 atoms, 8 k-points): 26 s on 32 vCPUs (Intel Xeon).", "HSE06 single point (32 atoms, 4 k-points, cell with vacuum): 53 s on 16 vCPUs (Intel Xeon).", "Together these used 14 vCPU-hours.", "These runs were for 5 cuts of its faces together."]}}